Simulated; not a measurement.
{"what": "the Si 2p XPS line at a defect", "defect": "interstitial H", "place": "7.1 Å into the Si from interface 1, Si(001) under SiO₂", "stack": "SiO₂ on Si(001)", "model": "The clean cell has 258 atoms and is 12.2 × 12.2 Å in the plane. It repeats 18 Å of Si and 12 Å of amorphous SiO₂, with no vacuum. In the plane the Si has r²SCAN's lattice constant (a = 5.444 Å). The film is one small, fully bonded network of about 2.3 g/cm³, which stands in for the glass. The channel's atoms with one, two and three bonds to O number 2, 6 and 2 at interface 1, and 4, 5 and 2 at interface 2. The cell is one of 48 networks that were annealed by switching bonds under a model of springs, with six H atoms on chosen sorts of site. The learned potential PET-MAD relaxed the lowest, and r²SCAN chose among eight for a low energy, a clean gap, a small field in the channel and a usual density. The cell was aged until 47 anneals and pushes with PET-MAD proposed nothing that r²SCAN put 0.01 eV lower. r²SCAN then relaxed its atoms and its period. A real interface has many local structures, and this is only one.", "method": "XPS binding energies by ΔSCF in VASP 6.6.1, with plane waves to 420 eV and PAW potentials, in the screened hybrid HSE06, the meta-GGA r²SCAN and the GGA PBEsol, each self-consistent. A binding energy is the total energy with one core electron taken from one atom, less the ground state's, with the atoms held. The valence electrons relax about the hole. The hole is spherical and has no spin, and the other core electrons are frozen, so there are no multiplets, spin–orbit splittings, satellites or widths. The structures were relaxed beforehand in our DFT code's HSE06. The runs have the one k-point (¼, ¼, ¼). The electron leaves the cell, and the hole's periodic images are removed by this study's own solution of Komsa and Pasquarello's model, with the layers' calculated optical permittivities. That leaves a lone hole at its nearest interface, with the thick layer on each side going on for ever, and with any layer of under 8.5 Å between them as it is. No layer has free carriers. The defect has the lowest form that a search found near its site, from starts that were built by rule or proposed by learned potentials. It's named as it was built, and its bonds show what it became. Only a few of the added and near atoms have a hole. Most near ones were picked for a bond to an added atom or for the largest change of their potential in our DFT code, so they aren't typical. Each charge has the spin that a search for lower electronic states found in our DFT code, and keeps it with the hole. Of the charges that stayed at the defect, those given are up to three that HSE06 has lowest as the Fermi level crosses the gap of Si, with the one at its top, and the neutral one of a bare O vacancy. None under −4 was tried, and those over +4 only for some impurities and added protons. The defect's own images are removed by that model too, with static permittivities, and its cell is lined up with the clean stack at the far atoms. The PAW files are H, O and Si_GW. VASP's warning from BRMIX comes once, as a charged cell's run starts from neutral atoms' densities, and is harmless there. Where mixing didn't settle, a run went on by direct minimisation, and any error from FEXCP is that first try's.", "known_errors": "Against measurements, this study's HSE06 values (r²SCAN's at metals) were off on average by 0.32 eV (28.4%) in 55 shifts of atoms at interfaces or defects (with the right sign in 50 of the 51 of 0.3 eV or more), 0.33 eV (12.1%) in 16 shifts between layers (with the right sign in 16 of the 16 of 0.3 eV or more) and 0.42 eV (42% of a typical shift of 1 eV) in 38 lines counted from another element's or from a metal's Fermi level. Our marks are 25% with nine right signs in ten for each of the first two groups, and 0.5 eV for the third. By those, the first misses. Without GeO₂'s values, whose miss led us to change Ge's PAW file, the first group was 0.29 eV (26.6%) off, and the first misses. 49 more measured values have no calculated one. A measured peak's assignment to a bonding is itself often inferred, and some were measured on another shell, as Ga's and Ge's 3d. Of the shifts in the first two groups, Si's 36 were 0.20 eV (10.8%) off. As a test of the frozen core, HSE06's shifts between gas molecules were set against all-electron ΔSCF in PySCF: Si 2p was, on average over 5 shifts, 0.26 eV (12%) too large. In r²SCAN, a cell of twice the area moved six shifts in three clean stacks by up to 0.04 eV (4% of a shift of 1 eV), and a 4 × 4 mesh of k-points by up to 0.01. A shift between two layers includes this model's interface dipole. Its error can only be judged from the band offsets, which have the functional's own error too. In our DFT code's HSE06 its barrier for holes from Si into amorphous SiO₂, as a mean over its interfaces, is 0.74 eV (17%) under the median of 4 laboratories' measurements. Over this study's defects the size checks average 0.02, 0.03 and 0.07 eV at charges 0, ±1 and ±2 (about 9, 3 and 6% of the initial-state changes), though far-reaching forms have none. At ±3 and ±4, where few have one, the correction for the defect's images averages 0.4 eV (25%). No higher charge has one, so those are the least sure. ", "notes": ["No value is given where the hole pulls an empty level under the filled ones, and draws electrons into it, which sudden photoemission need not do. That is so in r²SCAN and PBEsol for Si81 in charge +1 and Si79 in charge +1."], "conventions": "A shift is positive where the binding energy is higher, and counts from a layer's mean line in the clean stack: Si 2p from that of the Si. A mean line is that of the layer's regular inner atoms, with their mean initial state and the mean screening of up to three of them. A shift's initial-state part is that of the core's Kohn–Sham level in the ground state, and its final-state part is the rest, which comes from how the hole is screened. Each binding energy is calculated as a difference from the same line in a gas, and put on an absolute scale by the measured Si 2p at 107.3 eV in SiH₄ (as given in Ozaki, arXiv:1607.05544, 2016). A shift uses no measured value. The valence edge of Si is its bulk's, at the layer's middle in the clean stack, in each functional's own bands, and a crystal's includes spin–orbit coupling. Its distance from this cell's last filled level is our DFT code's, with r²SCAN's for PBEsol. A measurement from the Fermi level is higher by that level's height over the edge. An IAO charge is an atom's charge in our DFT code's intrinsic atomic orbitals, in HSE06, without the hole. Atoms keep their numbers in the clean stack. A depth counts from the plane that divides two layers, which an interface's own atoms can lie on either side of. Both interfaces are Si(001) under SiO₂. Added atoms follow the last. A change is an atom's binding energy with the defect, less its own in the clean stack. Places in Å count from the defect's centre, with z across the layers. A size check is what a cell of twice the area, relaxed again, would add to a line's initial-state part, going by the potential at that atom in our DFT code's HSE06. The values don't include it.", "mean_lines_of_the_clean_stack": [{"line": "Si 2p", "layer": "Si", "inner_atoms": 90, "of_which_a_hole_counts_in_the_mean": 1, "shift_eV": "the zero", "Si 2p binding energy from the valence edge of Si, eV": {"HSE06": 99.15, "r²SCAN": 99.29, "PBEsol": 99.62}, "standard_deviation_of_their_initial_state_shifts_in_PBEsol_eV": 0.07, "slope_of_the_layer's_initial_state_shifts_along_z_in_PBEsol_eV_per_nm": 0.03, "part of the line that is screening by the other layers, in the continuum model, eV": 0.02}, {"line": "Si 2p", "layer": "amorphous SiO₂", "inner_atoms": 23, "of_which_a_hole_counts_in_the_mean": 3, "shift_eV": {"HSE06": 4.09, "r²SCAN": 4.21, "PBEsol": 3.82}, "Si 2p binding energy from the valence edge of Si, eV": {"HSE06": 103.24, "r²SCAN": 103.5, "PBEsol": 103.43}, "standard_deviation_of_their_initial_state_shifts_in_PBEsol_eV": 0.13, "slope_of_the_layer's_initial_state_shifts_along_z_in_PBEsol_eV_per_nm": 0.11, "part of the line that is screening by the other layers, in the continuum model, eV": -0.22}], "the_same_atoms_in_the_clean_stack": [{"atom": "Si81", "place": "6.5 Å into the Si from interface 1", "bonds_angstrom": {"Si91": 2.339, "Si74": 2.343, "Si79": 2.366, "Si93": 2.368}, "iao_charge": 0.0, "Si 2p shift, eV": {"HSE06": 0.02, "r²SCAN": 0.01, "PBEsol": 0.01}, "parts_of_PBEsol's_shift_eV": {"initial_state": 0.0, "final_state": 0.01}}, {"atom": "Si79", "place": "7.8 Å into the Si from interface 1", "bonds_angstrom": {"Si89": 2.358, "Si70": 2.361, "Si69": 2.361, "Si81": 2.366}, "iao_charge": 0.0, "Si 2p shift, eV": {"HSE06": 0.04, "r²SCAN": 0.04, "PBEsol": 0.04}, "parts_of_PBEsol's_shift_eV": {"initial_state": 0.04, "final_state": 0.0}}, {"atom": "Si89", "place": "6.5 Å into the Si from interface 1", "bonds_angstrom": {"Si99": 2.339, "Si79": 2.358, "Si78": 2.362, "Si98": 2.363}, "iao_charge": 0.0, "Si 2p shift, eV": {"HSE06": 0.01, "r²SCAN": 0.0, "PBEsol": 0.0}, "parts_of_PBEsol's_shift_eV": {"initial_state": -0.01, "final_state": 0.01}}], "with_the_defect": [{"charge": "+1", "net_spin_moment_mu_B": 0, "Fermi levels at which our DFT code's HSE06 has it lowest of the charges that stayed at the defect, in eV over the valence edge of Si where that layer comes nearest, in a gap of 1.13 eV": [0.0, 0.79], "place": "7.0 Å into the Si from interface 1", "new_bonds_angstrom": {"Si79–H259": 1.6, "Si81–H259": 1.6}, "broken_bonds_angstrom": {"Si79–Si81": 3.16}, "atoms_with_a_hole": [{"atom": "Si81", "which": "bonded to the added H", "place": "6.2 Å into the Si from interface 1", "bonds_angstrom": {"H259": 1.596, "Si91": 2.32, "Si74": 2.32, "Si93": 2.349}, "iao_charge": 0.22, "Si 2p shift, eV": {"HSE06": 1.13}, "change_eV": {"HSE06": 1.11}, "size_check_eV": 0.0}, {"atom": "Si79", "which": "bonded to the added H", "place": "8.1 Å into the Si from interface 1", "bonds_angstrom": {"H259": 1.598, "Si69": 2.336, "Si89": 2.34, "Si70": 2.342}, "iao_charge": 0.23, "Si 2p shift, eV": {"HSE06": 1.17}, "change_eV": {"HSE06": 1.12}, "size_check_eV": 0.0}, {"atom": "Si89", "which": "3.0 Å from the defect's centre", "place": "6.5 Å into the Si from interface 1", "bonds_angstrom": {"Si79": 2.34, "Si99": 2.341, "Si78": 2.355, "Si98": 2.364}, "iao_charge": -0.01, "Si 2p shift, eV": {"HSE06": 0.44, "r²SCAN": 0.42, "PBEsol": 0.37}, "parts_of_PBEsol's_shift_eV": {"initial_state": 0.37, "final_state": 0.0}, "change_eV": {"HSE06": 0.43, "r²SCAN": 0.42, "PBEsol": 0.37}, "parts_of_PBEsol's_change_eV": {"initial_state": 0.38, "final_state": -0.01}, "size_check_eV": -0.01}], "near_atoms_angstrom": {"H259": [0.0, 0.0, 0.0], "Si81": [1.26, 0.57, 0.8], "Si79": [-1.21, -0.21, -1.03], "Si93": [1.63, -1.37, 2.07], "Si89": [-2.83, -0.73, 0.58], "Si70": [-0.32, -2.01, -2.22], "Si91": [0.34, 2.36, 1.96], "Si74": [2.82, 1.12, -0.83], "Si69": [-1.56, 1.77, -2.21], "Si99": [-2.11, -2.52, 1.92], "Si110": [-0.3, -1.9, 3.32], "Si83": [2.12, -3.15, 0.58], "Si72": [0.29, -3.76, -0.77], "Si109": [-1.44, 1.69, 3.3], "Si64": [3.33, -0.75, -2.17], "Si98": [-3.36, 1.07, 2.02], "Si53": [1.52, -1.35, -3.55]}, "PBEsol's initial-state changes of the near atoms' lines, with no hole, eV": {"Si81 2p": 0.93, "Si79 2p": 0.94, "Si93 2p": 0.38, "Si89 2p": 0.38, "Si70 2p": 0.37, "Si91 2p": 0.39, "Si74 2p": 0.39, "Si69 2p": 0.39, "Si99 2p": 0.34, "Si110 2p": 0.35, "Si83 2p": 0.32, "Si72 2p": 0.32, "Si109 2p": 0.34, "Si64 2p": 0.32, "Si98 2p": 0.33, "Si53 2p": 0.31}}, {"charge": "−1", "net_spin_moment_mu_B": 0, "Fermi levels at which our DFT code's HSE06 has it lowest of the charges that stayed at the defect, in eV over the valence edge of Si where that layer comes nearest, in a gap of 1.13 eV": [0.8, 1.13], "place": "8.9 Å into the Si from interface 2", "new_bonds_angstrom": {"Si79–H259": 1.69}, "atoms_with_a_hole": [{"atom": "Si81", "which": "2.6 Å from the defect's centre", "place": "6.4 Å into the Si from interface 1", "bonds_angstrom": {"Si91": 2.327, "Si74": 2.332, "Si79": 2.348, "Si93": 2.35}, "iao_charge": -0.01, "Si 2p shift, eV": {"HSE06": -0.57, "r²SCAN": -0.56, "PBEsol": -0.5}, "parts_of_PBEsol's_shift_eV": {"initial_state": -0.48, "final_state": -0.02}, "change_eV": {"HSE06": -0.59, "r²SCAN": -0.58, "PBEsol": -0.51}, "parts_of_PBEsol's_change_eV": {"initial_state": -0.47, "final_state": -0.04}, "size_check_eV": 0.01}, {"atom": "Si79", "which": "bonded to the added H", "place": "8.0 Å into the Si from interface 1", "bonds_angstrom": {"H259": 1.692, "Si70": 2.339, "Si69": 2.34, "Si81": 2.348, "Si89": 2.54}, "iao_charge": 0.08, "Si 2p shift, eV": {"HSE06": -0.45, "r²SCAN": -0.45, "PBEsol": -0.41}, "parts_of_PBEsol's_shift_eV": {"initial_state": -0.42, "final_state": 0.01}, "change_eV": {"HSE06": -0.49, "r²SCAN": -0.49, "PBEsol": -0.45}, "parts_of_PBEsol's_change_eV": {"initial_state": -0.46, "final_state": 0.01}, "size_check_eV": 0.0}, {"atom": "Si89", "which": "4.2 Å from the defect's centre", "place": "6.6 Å into the Si from interface 1", "bonds_angstrom": {"Si99": 2.351, "Si98": 2.373, "Si78": 2.373, "Si79": 2.54}, "iao_charge": -0.13, "Si 2p shift, eV": {"HSE06": -0.77, "r²SCAN": -0.75, "PBEsol": -0.65}, "parts_of_PBEsol's_shift_eV": {"initial_state": -0.56, "final_state": -0.09}, "change_eV": {"HSE06": -0.78, "r²SCAN": -0.75, "PBEsol": -0.66}, "parts_of_PBEsol's_change_eV": {"initial_state": -0.56, "final_state": -0.1}, "size_check_eV": -0.01}], "near_atoms_angstrom": {"H259": [0.0, 0.0, 0.0], "Si79": [-1.31, -0.44, 0.98], "Si51": [-0.39, 1.9, -1.51], "Si74": [2.06, 0.66, 1.2], "Si53": [0.82, -1.78, -1.54], "Si81": [0.3, 0.05, 2.61], "Si70": [-0.99, -2.43, -0.2], "Si69": [-2.26, 1.35, -0.2], "Si41": [0.2, 0.08, -2.85], "Si62": [1.44, 2.48, -0.16], "Si64": [2.63, -1.15, -0.17], "Si89": [-3.29, -1.07, 2.44], "Si91": [-0.34, 1.88, 3.9], "Si72": [-0.39, -4.19, 1.2], "Si80": [-2.86, 3.1, 1.22], "Si59": [-2.83, -3.01, -1.52], "Si58": [-4.08, 0.69, -1.51]}, "PBEsol's initial-state changes of the near atoms' lines, with no hole, eV": {"Si79 2p": -0.46, "Si51 2p": -0.35, "Si74 2p": -0.36, "Si53 2p": -0.35, "Si81 2p": -0.47, "Si70 2p": -0.45, "Si69 2p": -0.47, "Si41 2p": -0.28, "Si62 2p": -0.29, "Si64 2p": -0.29, "Si89 2p": -0.56, "Si91 2p": -0.28, "Si72 2p": -0.26, "Si80 2p": -0.27, "Si59 2p": -0.27, "Si58 2p": -0.27}}], "agreement_of_the_functionals_on_the_changes": {"margin": 0.1, "all methods": {"on_each_atom's_sign": {"agree": 4, "disagree": 0}, "on_each_pair's_order": {"agree": 5, "disagree": 0, "too_close_to_tell": 1}}, "r²SCAN against HSE06": {"on_each_atom's_sign": {"agree": 4, "disagree": 0}, "on_each_pair's_order": {"agree": 5, "disagree": 0, "too_close_to_tell": 1}, "mean_difference": 0.0075, "mean_absolute_difference_as_percent_of_the_mean_size": 2.2, "mean_absolute_difference_in_changes_between_atoms_as_percent_of_their_mean_size": 3.5}, "PBEsol against HSE06": {"on_each_atom's_sign": {"agree": 4, "disagree": 0}, "on_each_pair's_order": {"agree": 5, "disagree": 0, "too_close_to_tell": 1}, "mean_difference": 0.045, "mean_absolute_difference_as_percent_of_the_mean_size": 13.1, "mean_absolute_difference_in_changes_between_atoms_as_percent_of_their_mean_size": 15.5}}, "median minutes for one hole on 32 CPUs, with each functional starting from the last one's orbitals": {"PBEsol": 4.0, "r²SCAN": 5.4, "HSE06": 20.6}, "run_times": ["single points of the ground state in VASP, in PBEsol, then r²SCAN, then HSE06, 3 runs (258 to 259 atoms): 2,171 to 3,017 s each on 32 vCPUs (AMD EPYC, Intel Xeon).", "single points with a core hole in VASP, in PBEsol, then r²SCAN, then HSE06, 13 runs (258 to 259 atoms): 1,305 to 2,582 s each on 32 vCPUs (AMD EPYC, Intel Xeon)."]}